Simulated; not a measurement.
{"formula": "Cs12O3Cl5", "space_group": "P-62m", "property": "plasma frequency and Fermi velocity", "method": {"name": "r²SCAN+rVV10", "program": "The DFT code and BoltzTraP2 26.3.1", "known_error": "In our tests on 28 metals, its plasma frequencies missed the measured ones by 13% in the median and were mostly too high, most of all in the magnets Fe and FeSn, at 1.7 and 2.6 times the measured."}, "notes": ["BoltzTraP2 interpolated the bands from 210 irreducible k-points. The sums over the Fermi surface are at 300 K, without spin–orbit coupling. The plasma frequency is Drude's, unscreened. All electrons are taken to have one mean free path λ, which isn't calculated. Correlations that make electrons heavier are left out.", "These are the figures of the magnetic order that is given, and can change much with that order.", "The remaining notes are on the crystal's structure and ground state.", "Without a U, r²SCAN+rVV10 can turn an insulating oxide or halide with moments into a metal.", "r²SCAN+rVV10 can give a metal moments that are too large, or that the real one lacks, and can choose the wrong order."], "caution": "Some of these results are doubtful; see the notes after them.", "structure": {"cell": {"a": 13.809, "c": 4.575}, "sites": [["Cs", "3f", 0.1851, 0, 0], ["Cs", "3f", 0.4635, 0, 0], ["Cs", "6k", 0.2104, 0.7716, 0.5], ["O", "3g", 0.3401, 0, 0.5], ["Cl", "2c", "1/3", "2/3", 0], ["Cl", "3f", 0.711, 0, 0]], "relaxed_in": "r²SCAN+rVV10", "starting_structure": "a calculated one from the Alexandria database"}, "values": {"plasma_frequency_eV": 0.61, "rms_fermi_velocity_1e5_m_per_s": 2.07, "resistivity_times_mean_free_path_1e-16_ohm_m2": 423, "lowest_plasma_frequency_eV": 0.58, "highest_plasma_frequency_eV": 0.67, "resistivity_times_mean_free_path_along_best_axis_1e-16_ohm_m2": 253, "resistivity_times_mean_free_path_along_worst_axis_1e-16_ohm_m2": 638, "spin_polarisation_of_current_percent": -82}, "ground_state": {"method": "r²SCAN+rVV10", "program": "dft", "energy_above_hull_meV_per_atom": 32, "magnetic_order": "ferromagnetic", "kind_of_order_is_decided_in_this_method": false}, "notes_on_the_results": {"notes": ["The plasma frequency is 0.58 eV in the ab plane and 0.67 along c, with a root mean square of 0.61.", "The resistivity times λ is 638 × 10⁻¹⁶ Ω m² in the ab plane and 253 along c, with a harmonic mean of 423.", "The mean plasma frequency is 0.19 eV for the majority spin and 0.58 eV for the minority spin, which add in squares. In these sums the two spins have 0.10 and 0.02 states per eV and atom, with root-mean-square velocities of 0.69 and 4.64 × 10⁵ m/s. With one relaxation time, the current's spin polarisation is 82%, in favour of the minority spin.", "In this method it has few carriers, whose number rests on a slight overlap of the bands, so these figures are only rough.", "The remaining notes are on the crystal's structure and ground state.", "The magnetic order is undecided, since no order with opposed spins was tried."]}, "run_times": {"this_property": ["r²SCAN+rVV10 single point with band energies, 7 runs (20 atoms, 176 k-points, spin-polarised): from 86 s (bands at 24 k-points) to 3.9 min (bands at 320 k-points) on 16 vCPUs, summing to 18 min.", "BoltzTraP2, band interpolation and Boltzmann transport, 4 runs (20 atoms, 7 bands): from 2 s (40 irreducible k-points) to 3 s (24 irreducible k-points) on 4 vCPUs (Intel Xeon), summing to 9 s.", "Together these used 4.7 vCPU-hours."]}}